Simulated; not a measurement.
{"formula": "V4Fe5Zn", "space_group": "P4/mmm", "property": "relaxed structure and formation energy", "method": {"name": "r²SCAN", "program": "dft", "known_error": "On magnetic metals in our tests, it missed measured formation enthalpies by 0.08 eV per atom and volumes by 2% on average. Its competing phases and elements may have used any of our builds. Put on one zero, their energies agreed within 0.13 meV per atom in nine of ten, but about one magnetic run in fifty ended in another state."}, "notes": ["A learned potential took the relaxation's first steps, and DFT finished it. No distortion of lower symmetry was looked for, except any that an order of spins or orbitals brings, so the crystal may be unstable against one.", "The hull is built from a list of measured and predicted phases of these elements, in the same method. Most of those were relaxed by a learned potential and then loosely by DFT, which in a few left the potential's cell as it was.", "In our tests the cohesive energies of 22 transition metals missed by 0.4 eV per atom on average, and a compound carries its elements' errors in proportion.", "The states at the Fermi level are averaged over about 0.1 eV.", "A label such as V1 counts that element's sites, in the structure's order.", "The formation energy is relative to bcc V, ferromagnetic bcc Fe and hcp Zn.", "Our list of phases has no other structure of this formula, so none was compared.", "r²SCAN puts the magnetic metals Cr, Fe and Co too low in energy beside many of their compounds, so one that has been made can seem unstable, most of all where that element is among its competing phases. In our tests, the formation energies of CoSb, Co₂P, Zr₂Co, HfCo₂, FeGe, FeSi and Cr₃Si lay about 0.1 to 0.2 eV per atom above measured ones, but those of Pt's alloys with Cr or Fe (CrPt₃, FePt, FePt₃ and Fe₃Pt) lay about as far below.", "r²SCAN can give a metal moments that are too large, or that the real one lacks, and can choose the wrong order."], "values": {"formation_energy_eV_per_atom": -0.03, "energy_above_hull_meV_per_atom": 89, "cohesive_energy_eV_per_atom": 4.38, "band_gap_eV": 0.0, "states_at_fermi_level_per_eV_per_atom": 0.84, "unenhanced_sommerfeld_coefficient_mJ_per_K2_per_mol_of_atoms": 1.98, "density_g_per_cm3": 7.25, "volume_Å3_per_atom": 12.55, "magnetic_order": "antiferromagnetic", "kind_of_order_is_decided_in_this_method": true, "net_moment_μB_per_formula_unit": 0.0, "dimensions_of_bonding": 3, "is_polar": false, "nearest_neighbours_Å": {"V–Fe": 2.46, "Fe–Zn": 2.56}, "neighbours": {"V1": "8 Fe (4 at 2.53 and 4 at 2.56 Å) and 6 V at 2.95 Å", "V2": "8 Fe (4 at 2.46 and 4 at 2.58 Å), 1 Zn at 2.78 Å and 5 V at 2.95 Å", "Fe1": "8 V at 2.56 Å and 6 Fe (2 at 2.91 and 4 at 2.95 Å)", "Fe2": "8 V (4 at 2.53 and 4 at 2.58 Å) and 6 Fe (1 at 2.81, 1 at 2.91 and 4 at 2.95 Å)", "Fe3": "4 V at 2.46 Å, 4 Zn at 2.56 Å and 6 Fe (1 at 2.81, 4 at 2.95 and 1 at 2.96 Å)", "Zn": "8 Fe at 2.56 Å, 2 V at 2.78 Å and 4 Zn at 2.95 Å"}, "lowest_mixture_of_other_formulas": [{"formula": "VFe2", "space_group": "I4/mmm", "share_of_atoms": 0.69, "formation_energy_eV_per_atom": -0.127, "structure_is_by_analogy": true}, {"formula": "V3Fe", "space_group": "P4/mmm", "share_of_atoms": 0.16, "formation_energy_eV_per_atom": -0.085, "structure_is_by_analogy": true}, {"formula": "VZn2", "space_group": "I4/mmm", "share_of_atoms": 0.15, "formation_energy_eV_per_atom": -0.12, "structure_is_from": "Alexandria"}], "energy_above_that_mixture_meV_per_atom": 89}, "structure": {"cell": {"a": 2.952, "c": 14.406}, "sites": [["V", "2g", 0, 0, 0.1024], ["V", "2g", 0, 0, 0.307], ["Fe", "1c", 0.5, 0.5, 0], ["Fe", "2h", 0.5, 0.5, 0.2021], ["Fe", "2h", 0.5, 0.5, 0.3974], ["Zn", "1b", 0, 0, 0.5]], "relaxed_in": "r²SCAN", "before_relaxation": {"source": "a calculated one from the Open Quantum Materials Database", "space_group": "P4/mmm", "cell": {"a": 2.868, "c": 14.197}, "sites": [["V", "2g", 0, 0, 0.1005], ["V", "2g", 0, 0, 0.304], ["Fe", "1c", 0.5, 0.5, 0], ["Fe", "2h", 0.5, 0.5, 0.1986], ["Fe", "2h", 0.5, 0.5, 0.3897], ["Zn", "1b", 0, 0, 0.5]]}}, "notes_on_the_results": {"notes": ["The relaxed crystal is itself among the listed phases, one from OQMD."]}, "run_times": {"relaxation_and_ground_state": ["The learned potential PET-OMat, first guess at the structure, which DFT may not use (10 atoms): 11 s on 4 vCPUs (AMD EPYC).", "r²SCAN single point (10 atoms, 72 k-points, spin-polarised): 28 s on 4 vCPUs (AMD EPYC).", "r²SCAN relaxation, 6 runs: from 27 s (10 atoms, 324 k-points, 8 steps) to 2.2 min (20 atoms, 162 k-points, spin-polarised, 6 steps) on 4 vCPUs, summing to 6.5 min.", "r²SCAN relaxation (10 atoms, 676 k-points, spin-polarised, 5 steps): 17 s on 16 vCPUs (AMD EPYC).", "r²SCAN single point, 74 runs: from 12 s (10 atoms, 507 k-points, light settings) to 50 s (20 atoms, 338 k-points, spin-polarised) on 4 vCPUs (AMD EPYC), summing to 42 min.", "r²SCAN single point, 10 runs (spin-polarised): from 10 s to 16 s (both of those: 20 atoms, 196 k-points, light settings) on 16 vCPUs, summing to 2.1 min.", "r²SCAN single point with band energies (20 atoms, 338 k-points, bands at 126 k-points, spin-polarised): 3.2 min on 4 vCPUs (Intel Xeon 6975P-C).", "Together these used 4.2 vCPU-hours."]}}